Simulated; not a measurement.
{"title": "On bare β-Ga₂O₃(010), SO₂Cl₂ hands one Cl to one Ga atom, while the rest of it bonds to an O atom", "sort": "barrier of a ligand's transfer to an oxide", "process": "A model of a step in thermal atomic layer etching. Materials and reagents are varied systematically, so this pair needn't be a known or workable etch.", "equation": "O* + SO₂Cl₂ → O–SO₂Cl* + Cl*", "notation": "A star marks what is bound to the surface. Each gas is the one written molecule, though some would condense or form dimers, as those of Al and Ga do strongly.", "surface": "bare β-Ga₂O₃(010). The reacting atom is one of the top Ga atoms, chosen for its low coordination. It starts with 3 O as neighbours. Only paths that hand the ligand to that atom were searched.", "series": [{"series": "On oxides, SO₂Cl₂ hands one Cl to a metal atom, while the rest of it bonds to an O atom", "what_changes": "the surface", "here": "bare β-Ga₂O₃(010)"}, {"series": "On bare β-Ga₂O₃(010), a reagent hands one Cl to one Ga atom, while the rest of it bonds to an O atom", "what_changes": "the reagent", "here": "SO₂Cl₂"}], "method": {"slab": "The slab was cut from the bulk crystal, with 6 planes, of which the lowest 2 are held. Its back is bare and relaxed. For this record DFT relaxed all but the 40 held atoms of the slab's 120 (Ga₄₈O₇₂), in a periodic cell of 11.59 by 12.21 Å at 104° (1.37 nm²) that is 25 Å high.", "dft": "Plane-wave PAW DFT, with a cutoff of 540 eV (around which the plane waves fade out), the Γ point alone, Gaussian smearing of 0.02 eV and a dipole correction. Each gas is one molecule in a box, at the same cutoff. Structures were converged on r²SCAN+rVV10's own forces, to 0.03 eV/Å unless a doubt says otherwise, by our optimiser, in which a learned potential only chooses the next point. Each energy is then a single point with a search for lower electronic states, magnetic ones included. The values in HSE06-D3(BJ), rev-vdW-DF2 and RPBE are such single points on r²SCAN+rVV10's structures, and not those methods' own minima or saddles. RPBE has no dispersion term, so can put a state that dispersion binds, as it does a large adsorbed molecule, far too high.", "search": "Paths were searched with the potential PET-MAD (PET-MAD-S 1.6, learned from r²SCAN without spin), with D3(BJ) added. From 16 choices of reacting atoms it relaxed 221 poses with the bonds half made, tried to climb from 32 of them to saddles, and drove the bonds from 20 other starts, and found 6 paths, repeats included. The choices were of these sorts: S goes to a bridging O of the same Ga atom; S goes to a bridging O that isn't bonded to that Ga atom. 2 of the lowest paths were then tried in DFT. The record gives one that runs downhill from the gas if there is one, and otherwise the lowest, preferring those without side reactions. Each saddle has a negative curvature in DFT, and was followed down on both sides. A lower path, or another reaction altogether, may exist. Any barrier between the gas and the path's start wasn't searched for in DFT.", "zero_point_terms": "They are harmonic, from the vibrations of 10 atoms at and around the reacting bonds, with all the others held.", "warnings": "The optimiser's points go through the program's interface for dynamics, which can warn of a trajectory's energy whenever the search jumps to an unrelated structure. A real change of electronic state at a given structure shows against its single point, and is then listed as a doubt."}, "known_errors": ["This sort of step hasn't been checked against measurements on surfaces.", "A search with twice the effort and another seed led DFT to a highest saddle or a product over 0.1 eV lower in 8 of 28 repeated cases (by up to 1.19 eV), and to another sort of outcome in 3. On bare oxides alone, it found a lower one in 4 of 7. A finer k-mesh changed 14 cases' energies by 0.003 eV on average (0.4% of their mean size), and by at most 0.01.", "Molecules and crystals passed our check of the changes between like cases, against measured or tabulated enthalpies, which include the vibrations that these energies lack. r²SCAN+rVV10's mean errors, with their shares of the enthalpies' mean size, were 0.17 eV (5%) for 19 sublimations of halides, 0.10 eV (9%) for 13 gaseous dimers and adducts, 0.31 eV (33%) for 9 gas reactions that each exchange two to four F for Cl (half of it from InF₃ alone) and 0.33 eV (35%) for 4 reactions that form gaseous acetylacetonates. In the first two groups its values mostly lie above the enthalpies. On r²SCAN+rVV10's structures the four shares were 4, 8, 50 and 52% in HSE06-D3(BJ); 11, 10, 39 and 46% in rev-vdW-DF2; 43, 42, 41 and 53% in RPBE; 4, 5, 35 and 24% in ωB97M-V.", "Energies are electronic ones, extrapolated to no smearing, with no zero-point, thermal or entropy terms and no spin–orbit coupling. They hold for this slab and coverage, and the slab's size wasn't varied for this case.", "Products in which the halogen has also taken the site of one of the surface's O weren't sought, so the series leave out the few that turned up. "], "reacting_bonds": {"site_and_mechanism": "S goes to a bridging O of the same Ga atom", "bonds_to_form": ["Cl124–Ga104", "S121–O111"], "bonds_to_break": ["S121–Cl124"], "bonds_free_to_break_or_stay": ["O111–Ga104"]}, "outcome": "One saddle was found on the path.", "values": [{"quantity": "barrier", "definition": "The energy of the saddle less that of the adsorbed complex. The path itself starts 0.19 eV above the latter, and no barrier between those two was calculated.", "eV": {"r²SCAN+rVV10": 0.41, "HSE06-D3(BJ)": 0.49, "rev-vdW-DF2": 0.33, "RPBE": 0.53}, "agreement": "The slab's 3 methods with dispersion span 0.16 eV, or 39% of r²SCAN+rVV10's value.", "zero_point_term_to_add_eV": {"r²SCAN+rVV10": -0.02}}, {"quantity": "saddle's energy from the gas", "definition": "The energy of the saddle less that of the reactants apart. It's negative where the saddle lies below the gas's level.", "eV": {"r²SCAN+rVV10": -0.68, "HSE06-D3(BJ)": -0.56, "rev-vdW-DF2": -0.44, "RPBE": 0.64}, "agreement": "The slab's 3 methods with dispersion agree on the sign, and span 0.24 eV, or 35% of r²SCAN+rVV10's value. RPBE, without dispersion, has the opposite sign to r²SCAN+rVV10.", "zero_point_term_to_add_eV": {"r²SCAN+rVV10": 0.02}}, {"quantity": "reverse barrier", "definition": "The energy of the saddle less that of the path's end.", "eV": {"r²SCAN+rVV10": 3.14, "HSE06-D3(BJ)": 3.45, "rev-vdW-DF2": 2.77, "RPBE": 2.91}, "agreement": "The slab's 3 methods with dispersion span 0.68 eV, or 22% of r²SCAN+rVV10's value.", "zero_point_term_to_add_eV": {"r²SCAN+rVV10": -0.05}}, {"quantity": "largest rise", "definition": "Each method's own largest rise from one state to a later one, between the reactants and the products, among the states that it calculated. In r²SCAN+rVV10 it's from the adsorbed complex to the saddle.", "eV": {"r²SCAN+rVV10": 0.41, "HSE06-D3(BJ)": 0.49, "rev-vdW-DF2": 0.33, "RPBE": 0.64}, "agreement": "The slab's 3 methods with dispersion span 0.16 eV, or 39% of r²SCAN+rVV10's value.", "zero_point_term_to_add_eV": {"r²SCAN+rVV10": -0.02}}, {"quantity": "adsorption energy", "definition": "The energy of the adsorbed complex less that of the reactants apart. It's negative where the gas binds, before it reacts. Only places near the reacting sites were searched.", "eV": {"r²SCAN+rVV10": -1.09, "HSE06-D3(BJ)": -1.05, "rev-vdW-DF2": -0.77, "RPBE": 0.11}, "agreement": "The slab's 3 methods with dispersion agree on the sign, and span 0.32 eV, or 29% of r²SCAN+rVV10's value. RPBE, without dispersion, has the opposite sign to r²SCAN+rVV10.", "zero_point_term_to_add_eV": {"r²SCAN+rVV10": 0.03}}, {"quantity": "reaction energy", "definition": "The energy of the path's end less that of the reactants apart. It's negative where the step releases energy. The product is the minimum in which this path ends, and may not be the lowest.", "eV": {"r²SCAN+rVV10": -3.82, "HSE06-D3(BJ)": -4.01, "rev-vdW-DF2": -3.21, "RPBE": -2.27}, "agreement": "The slab's 3 methods with dispersion agree on the sign, and span 0.80 eV, or 21% of r²SCAN+rVV10's value. RPBE, without dispersion, has the same sign as r²SCAN+rVV10.", "zero_point_term_to_add_eV": {"r²SCAN+rVV10": 0.06}}], "rate_constants": {"about": "log₁₀ of rates in s⁻¹ over one saddle at one site, by harmonic transition-state theory. Each takes its method's energies, and r²SCAN+rVV10's quantum vibrations of the atoms that the zero-point terms cover, with those under 50 cm⁻¹ raised to that. The spread is that of the methods with dispersion. It isn't the whole error, since tunnelling, other paths, anharmonic motion and the other atoms' entropy are left out. None is given where a barrier is too low for the theory, or from a molecule that the method binds by under 3kT. They haven't been checked against measurements, and aren't rates of growth or etching.", "tables": [{"of": "From the gas over the saddle. It's for a free site and an ideal gas at 1 Torr, and holds while adsorbed molecules mostly desorb again. None is given where they would mostly fill the site.", "rates": [{"celsius": 150, "log10_per_second": {"r²SCAN+rVV10": null, "HSE06-D3(BJ)": null, "rev-vdW-DF2": 4.5, "RPBE": -8.3}}, {"celsius": 250, "log10_per_second": {"r²SCAN+rVV10": null, "HSE06-D3(BJ)": null, "rev-vdW-DF2": 3.6, "RPBE": -6.7}}, {"celsius": 350, "log10_per_second": {"r²SCAN+rVV10": null, "HSE06-D3(BJ)": 4.1, "rev-vdW-DF2": 3.1, "RPBE": -5.6}}]}, {"of": "From the adsorbed complex over the saddle. The molecule can desorb instead, so this doesn't rank gases by how readily they react.", "rates": [{"celsius": 150, "log10_per_second": {"r²SCAN+rVV10": 7.3, "HSE06-D3(BJ)": 6.3, "rev-vdW-DF2": 8.2, "RPBE": null}, "spread_in_decades": 1.9}, {"celsius": 250, "log10_per_second": {"r²SCAN+rVV10": 8.2, "HSE06-D3(BJ)": 7.4, "rev-vdW-DF2": 8.9, "RPBE": null}, "spread_in_decades": 1.5}, {"celsius": 350, "log10_per_second": {"r²SCAN+rVV10": 8.8, "HSE06-D3(BJ)": 8.1, "rev-vdW-DF2": 9.4, "RPBE": null}, "spread_in_decades": 1.3}]}, {"of": "Backwards from the path's end over the saddle.", "rates": [{"celsius": 150, "log10_per_second": {"r²SCAN+rVV10": -24.1, "HSE06-D3(BJ)": -27.8, "rev-vdW-DF2": -19.7, "RPBE": -21.4}, "spread_in_decades": 8.1}, {"celsius": 250, "log10_per_second": {"r²SCAN+rVV10": -17.1, "HSE06-D3(BJ)": -20.0, "rev-vdW-DF2": -13.5, "RPBE": -14.8}, "spread_in_decades": 6.5}, {"celsius": 350, "log10_per_second": {"r²SCAN+rVV10": -12.2, "HSE06-D3(BJ)": -14.7, "rev-vdW-DF2": -9.2, "RPBE": -10.4}, "spread_in_decades": 5.5}]}]}, "notes": ["A separate search over sites and conformers found no product of this equation alone that lies more than 0.05 eV below this path's."], "states": {"about": "All of these are r²SCAN+rVV10's, unless a key names another method. An atom's number is its place in the cell, and a bonded neighbour is any atom within about 1.3 times the sum of the covalent radii, which at a saddle can be a mere contact. Energies count from the surface before the step, with any arriving gas far away. An imaginary wavenumber is from DFT's curvature along a direction that the optimiser's model gave, so its size is a lower limit. Stiff vibrations are the harmonic ones above 1300 cm⁻¹, of the atoms around the reacting bonds alone. A slab's gap and edges are those of the whole thin slab at its k-points, surface states and underside included, so they aren't the material's own. Where a molecule has no bound empty level, its LUMO is a state of its box. The dipole is the whole cell's, and is positive where its positive end is on top.", "in_order": [{"state": "the surface before the step", "is": "a minimum", "lengths_Å": {"O111–Ga104": 1.73}, "bonded_neighbours_Å": {"Ga104": "O111 1.73, O116 1.79, O98 1.83", "O111": "Ga104 1.73, Ga85 1.85"}, "bader_charges_e": {"Ga104": 1.85, "O111": -1.24}, "gap_eV": {"r²SCAN+rVV10": 1.92, "HSE06-D3(BJ)": 3.11}, "band_edges_from_the_vacuum_eV": {"r²SCAN+rVV10": {"highest_filled": -6.41, "lowest_empty": -4.48}, "HSE06-D3(BJ)": {"highest_filled": -7.19, "lowest_empty": -4.08}}, "dipole_e_Å": 0.0}, {"state": "the arriving gas", "is": "a molecule of SO₂Cl₂", "lengths_Å": {"S121–Cl124": 2.03}, "stiff_vibrations_per_cm": [1442], "bonded_neighbours_Å": {"S121": "O123 1.42, O122 1.42, Cl125 2.03, Cl124 2.03", "Cl124": "S121 2.03"}, "bader_charges_e": {"S121": 2.97, "Cl124": -0.21}, "homo_lumo_gap_eV": {"r²SCAN+rVV10": 4.77, "HSE06-D3(BJ)": 5.97}}, {"state": "the adsorbed complex", "is": "a minimum off the path, the lowest that was found with the gas whole, which may lie at another site", "energy_eV": -1.09, "lengths_Å": {"S121–Cl124": 1.99, "O123–Ga102": 2.17, "O122–Ga104": 2.18}, "stiff_vibrations_per_cm": [1343], "bonded_neighbours_Å": {"Ga102": "O109 1.74, O114 1.81, O100 1.84, O123 2.17", "Ga104": "O111 1.74, O116 1.82, O98 1.84, O122 2.18", "S121": "O123 1.43, O122 1.43, Cl124 1.99, Cl125 1.99", "O122": "S121 1.43, Ga104 2.18", "O123": "S121 1.43, Ga102 2.17", "Cl124": "S121 1.99"}, "bader_charges_e": {"Ga102": 1.91, "Ga104": 1.91, "S121": 2.93, "O122": -1.31, "O123": -1.32, "Cl124": -0.12, "sum over the atoms from the gas": 0.05}, "gap_eV": {"r²SCAN+rVV10": 0.74, "HSE06-D3(BJ)": 1.91}, "dipole_e_Å": 0.96, "other_bonds_since_the_reactants": "Ga102–O123 and Ga104–O122 formed"}, {"state": "the path's start", "is": "a minimum", "energy_eV": -0.9, "lengths_Å": {"Cl124–Ga104": 3.08, "S121–O111": 3.01, "S121–Cl124": 2.02, "O111–Ga104": 1.73}, "other_bonds_since_the_reactants": "Ga101–O123 formed"}, {"state": "the saddle", "is": "a saddle", "energy_eV": -0.68, "lengths_Å": {"Cl124–Ga104": 2.45, "S121–O111": 2.24, "S121–Cl124": 2.17, "O111–Ga104": 1.78}, "angles_deg": {"S121–Cl124–Ga104": 90, "O111–Ga104–Cl124": 81, "Cl124–S121–O111": 79, "Ga104–O111–S121": 109}, "imaginary_wavenumber_per_cm": 114, "stiff_vibrations_per_cm": [1380], "bonded_neighbours_Å": {"Ga104": "O111 1.78, O116 1.79, O98 1.82, Cl124 2.45", "O111": "Ga104 1.78, Ga85 1.92", "S121": "O122 1.42, O123 1.46, Cl125 2.08, Cl124 2.17", "Cl124": "S121 2.17, Ga104 2.45"}, "bader_charges_e": {"Ga104": 1.88, "O111": -1.2, "S121": 2.88, "Cl124": -0.22, "sum over the atoms from the gas": -0.09}, "gap_eV": {"r²SCAN+rVV10": 0.47, "HSE06-D3(BJ)": 1.62}, "dipole_e_Å": 0.27, "other_bonds_since_the_reactants": "Ga101–O123 formed"}, {"state": "the path's end", "is": "a minimum", "energy_eV": -3.82, "lengths_Å": {"Cl124–Ga104": 2.25, "S121–O111": 1.5, "S121–Cl124": 4.16, "O111–Ga104": 1.94}, "stiff_vibrations_per_cm": [1373], "bonded_neighbours_Å": {"Ga104": "O116 1.79, O98 1.81, O111 1.94, Cl124 2.25", "O111": "S121 1.50, Ga104 1.94", "S121": "O122 1.41, O123 1.47, O111 1.50, Cl125 2.01", "Cl124": "Ga104 2.25, Ga102 2.37"}, "bader_charges_e": {"Ga104": 1.92, "O111": -1.39, "S121": 3.54, "Cl124": -0.55, "sum over the atoms from the gas": 0.1}, "gap_eV": {"r²SCAN+rVV10": 1.92, "HSE06-D3(BJ)": 3.11}, "dipole_e_Å": 0.07, "other_bonds_since_the_reactants": "Ga101–O123 and Ga102–Cl124 formed, and Ga85–O111 parted"}]}, "structures": {"about": "Positions in Å of the reacting groups and the atoms that hold them, with the vacuum along +z. The minima and saddles are r²SCAN+rVV10's. The slab is periodic in its plane, so two bonded atoms may be printed a cell apart.", "the path's start": "Ga85 1.55 9.97 12.31; O98 4.42 11.78 12.23; Ga101 1.43 13.15 13.57; Ga102 7.25 13.33 13.40; Ga104 4.30 10.37 13.40; O111 2.67 9.89 13.78; O116 5.84 9.55 13.78; S121 1.86 11.29 16.32; O122 1.67 9.93 16.60; O123 1.13 11.96 15.27; Cl124 3.83 11.73 16.13; Cl125 1.45 12.36 17.98", "the saddle": "Ga85 1.53 9.98 12.30; O98 4.43 11.82 12.22; Ga101 1.42 13.12 13.57; Ga102 7.25 13.35 13.40; Ga104 4.36 10.57 13.54; O111 2.68 10.06 13.84; O116 5.84 9.57 13.73; S121 2.03 10.84 15.83; O122 1.78 9.48 16.13; O123 1.17 11.77 15.11; Cl124 4.11 11.47 15.80; Cl125 1.86 11.70 17.72", "the path's end": "Ga85 1.36 9.99 12.09; O98 4.37 11.81 12.34; Ga101 1.43 13.11 13.66; Ga102 7.19 13.13 13.67; Ga104 4.84 10.99 13.88; O111 3.14 10.50 14.67; O116 5.86 9.53 13.68; S121 2.15 10.89 15.72; O122 1.57 9.78 16.37; O123 1.18 11.87 15.18; Cl124 6.16 11.94 15.44; Cl125 3.19 11.94 17.09"}, "run_times": ["search for a molecule's low forms with the learned potential OrbMol-v2 (5 atoms): 14 s on 8 vCPUs (AMD EPYC).", "search for the step's paths with the learned potential PET-MAD and D3(BJ) (125 atoms): 6,738 s on 16 vCPUs (AMD EPYC).", "r²SCAN+rVV10 relaxation, with the learned potential PET-MAD choosing the steps, 8 runs (120 to 125 atoms): 41 to 236 s each on 16 vCPUs (AMD EPYC, Intel Xeon).", "r²SCAN+rVV10 single point, with a search for lower electronic states, 11 runs (120 to 125 atoms): 71 to 153 s each on 16 vCPUs (AMD EPYC, Intel Xeon).", "r²SCAN+rVV10 relaxation of a molecule in the DFT code, with the learned potential PET-MAD choosing the steps (5 atoms): 28 s on 8 vCPUs (AMD EPYC).", "r²SCAN+rVV10 single point of a molecule in the DFT code, with a search for lower electronic states (5 atoms): 22 s on 8 vCPUs (AMD EPYC).", "r²SCAN+rVV10 search for saddles and their ends in the DFT code, with the learned potential PET-MAD choosing the steps (125 atoms): 1,606 s on 16 vCPUs (AMD EPYC).", "search for the lowest product with the learned potential PET-MAD and D3(BJ) (125 atoms): 387 s on 16 vCPUs (AMD EPYC).", "rev-vdW-DF2 single point of a molecule in the DFT code, with a search for lower electronic states (5 atoms): 23 s on 8 vCPUs (AMD EPYC).", "RPBE single point of a molecule in the DFT code, with a search for lower electronic states (5 atoms): 12 s on 8 vCPUs (AMD EPYC).", "HSE06-D3(BJ) single point of a molecule in the DFT code, with a search for lower electronic states (5 atoms): 20 s on 8 vCPUs (AMD EPYC).", "rev-vdW-DF2 single point, with a search for lower electronic states (120 atoms): 48 s on 16 vCPUs (AMD EPYC).", "RPBE single point, with a search for lower electronic states (120 atoms): 41 s on 16 vCPUs (Intel Xeon).", "HSE06-D3(BJ) single point, with a search for lower electronic states (120 atoms): 16 s on one H200.", "rev-vdW-DF2 single points on 3 structures in the DFT code, with a search for lower electronic states (125 atoms): 293 s on 16 vCPUs (AMD EPYC).", "RPBE single points on 3 structures in the DFT code, with a search for lower electronic states (125 atoms): 174 s on 16 vCPUs (AMD EPYC).", "HSE06-D3(BJ) single points on 3 structures in the DFT code, with a search for lower electronic states (125 atoms): 50 s on one H200.", "r²SCAN+rVV10 force constants by finite differences in the DFT code, 4 runs (120 to 125 atoms): 250 to 538 s each on 16 vCPUs (AMD EPYC).", "r²SCAN+rVV10 force constants by finite differences in the DFT code (5 atoms): 74 s on 8 vCPUs (AMD EPYC)."]}